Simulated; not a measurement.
{"material": "amorphous Hf₅₁Sc₃₀Sr₁₉ oxide", "family": "amorphous high-κ oxides", "design": {"base": "Hf", "second": "Sc", "second_percent": 30, "third": "Sr", "third_percent": 19, "fourth": null, "fourth_percent": 0, "nitrogen": 0}, "nominal_atomic_percent": {"Hf": 19.17, "O": 62.41, "Sc": 11.28, "Sr": 7.14}, "method": "The learned potential PET-MAD-S 1.6 cooled 6 melts of about 99 atoms (starting temperature 4200 to 4500 K) at 92 to 98 K/ps, with its pressure corrected to DFT's, to 45% of their starting temperature, and then to 300 K in a few ps. r²SCAN+rVV10 then relaxed each glass's atoms and volume at 0 K. Springs kept the hot anions from pairing. So fast a quench leaves more disorder than a real glass has, and the composition may really crystallise or unmix. VASP then calculated the cells in r²SCAN+rVV10 at one k-point, without spin. A cell counts as relaxed if no force is over 0.15 eV/Å. A learned potential proposes how the ions follow a strain or a field, and directions in which it slides are pinned. That can leave one cell's modulus a fifth too high. The moduli are Voigt's averages, an upper bound. Neighbours are counted within 1.32 times the cation's usual distance to its three nearest anions, and their means are over the cations. The mean bond length averages each kind of bond's median. The formation energy is from the elements' crystals and molecules, whose runs had their own cutoff and k-meshes, with no correction. The electrons' responses are plain r²SCAN's. The spectrum is of independent electrons on a finer mesh, with the empty bands raised by HSE06's shift. Tauc's line is fitted where α is 30,000 to 200,000 per cm, and no gap is given where it ends well below the cells' lowest transitions. The index is at 633 nm, from ε∞ in a finite field, with that spectrum's dispersion.", "check_against_measurements": {"summary": "Against measurements on dense films and bulk glasses of oxides and oxynitrides, this method's mean error, and its root-mean-square error in a change, were: density 1% low and 5% (45 cases); Young's modulus 18% low and 21% (29 cases); index 1% high and 3% (34 cases); dielectric constant κ 3% low and 37% (76 cases); Tauc gap 13% low and 23% (31 cases, and 1 with no value). Over amorphous materials of all sorts, they were 1% high and 2% for 50 bond lengths, and 1% high and 13% for 53 coordination numbers. No formation energy or thermal conductivity was compared.", "properties": {"density": {"bar": "met", "least_change_taken_as_resolved": "12%"}, "Young's modulus": {"bar": "missed, with an error in a change of 21% (23% among films), against a bar of 11% and 64% for predicting no change", "least_change_taken_as_resolved": "26%"}, "refractive index": {"bar": "missed, with an error in a change of 4.1% among films, against a bar of 3.5% and 19% for predicting no change", "least_change_taken_as_resolved": "7%"}, "dielectric constant κ": {"bar": "missed, with an error in a change of 37% (45% among films), against a bar of 15% and 90% for predicting no change", "least_change_taken_as_resolved": "57%"}, "Tauc gap": {"bar": "missed, with an error in a change of 23%, against a bar of 9% and 39% for predicting no change", "least_change_taken_as_resolved": "26%"}, "mean bond length": {"bar": "missed, with an error in a change of 2.7% among films, against a bar of 2% and 22% for predicting no change", "least_change_taken_as_resolved": "4%"}, "mean coordination number": {"bar": "missed, with an error in a change of 13% (15% among films), against a bar of 10% and 69% for predicting no change", "least_change_taken_as_resolved": "17%"}}}, "density_g_per_cm3": {"mean": 6.896, "standard_error": 0.05, "cells": 6}, "youngs_modulus_gpa": {"mean": 117.994, "standard_error": 3.495, "cells": 6}, "refractive_index": {"mean": 2.012, "standard_error": 0.007, "cells": 4}, "static_dielectric_constant": {"mean": 17.106, "standard_error": 0.395, "cells": 4}, "tauc_gap_ev": {"mean": 5.422, "standard_error": 0.051, "cells": 4}, "mean_coordination": {"mean": 6.147, "standard_error": 0.021, "cells": 6}, "mean_bond_length_angstrom": {"mean": 2.202, "standard_error": 0.003, "cells": 6}, "formation_energy_ev_per_atom": {"mean": -3.685, "standard_error": 0.009, "cells": 6}, "reuss_lower_bound_on_youngs_modulus_gpa": 109.857, "neighbours": {"Hf": {"O": {"number": 6.035, "median_distance_angstrom": 2.089}}, "O": {"Hf": {"number": 1.849, "median_distance_angstrom": 2.089}, "Sc": {"number": 1.046, "median_distance_angstrom": 2.111}, "Sr": {"number": 0.806, "median_distance_angstrom": 2.58}}, "Sc": {"O": {"number": 5.721, "median_distance_angstrom": 2.111}}, "Sr": {"O": {"number": 7.143, "median_distance_angstrom": 2.58}}}, "spectrum": {"note": "Near and below the gap it includes the defect states that so fast a quench leaves.", "photon_energy_ev": [4.4, 4.9, 5.4, 5.9, 6.4, 6.9, 7.4, 7.9, 8.4], "epsilon_2": [0.0, 0.002, 0.044, 0.312, 1.107, 2.6, 3.981, 4.922, 5.298]}, "notes_on_the_results": {"remarks": ["HSE06's highest filled and lowest empty levels at Γ, which may be a defect's, lie 5.29, 4.71, 5.52, 5.35 eV apart in the cells. It puts the six levels on each side of the gap 1.16 eV further apart, on average, than r²SCAN does.", "Tauc's line is fitted to the cells' mean r²SCAN spectrum of independent electrons, raised by that much, where α is 30,000 to 200,000 cm⁻¹. α first reaches 10,000 cm⁻¹ at 5.55 eV and 100,000 cm⁻¹ at 6.25 eV.", "The cells' own indices are 2.018, 2.000, 2.001, 2.027, and those cells' mean density is 6.932 g/cm³."]}, "run_times": ["melt and quench on the learned potential PET-MAD-S 1.6 (with VASP's single points, to correct its pressure), 6 runs (96 to 101 atoms): 6,600 to 7,264 s each on 4 vCPUs (AMD EPYC).", "r²SCAN+rVV10 relaxation in VASP, 6 runs (96 to 101 atoms): 498 to 2,868 s each on 16 vCPUs (AMD EPYC, Intel Xeon).", "r²SCAN response to a field in VASP, 4 runs (96 to 101 atoms): 1,071 to 2,615 s each on 16 vCPUs (AMD EPYC, Intel Xeon).", "r²SCAN+rVV10 force constants in VASP, 4 runs (96 to 101 atoms): 845 to 1,015 s each on 16 vCPUs (AMD EPYC, Intel Xeon).", "r²SCAN+rVV10 elastic constants in VASP, 6 runs (96 to 101 atoms): 1,321 to 2,465 s each on 16 vCPUs (AMD EPYC, Intel Xeon).", "HSE06 levels in VASP, 4 runs (96 to 101 atoms): 321 to 436 s each on 16 vCPUs (AMD EPYC, Intel Xeon).", "r²SCAN optical spectrum in VASP, 4 runs (96 to 101 atoms): 941 to 1,376 s each on 16 vCPUs (AMD EPYC)."]}